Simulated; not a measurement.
{"formula": "Rb2PuO2F4", "space_group": "C2/m", "property": "refractive index and optical absorption", "method": {"name": "r²SCAN by independent particles, moved to HSE06's gap, without excitons, local fields, phonons or spin–orbit coupling", "program": "dft", "known_error": "We have no test on magnets, and in our tests on 54 other crystals with direct gaps over 1.2 eV, it missed the refractive index measured below the gap by 3% on average."}, "notes": ["Spin–orbit coupling, which is left out, splits a partly filled f shell, and may change the gap and this spectrum markedly.", "The onsets share the error of HSE06's gap. We have no test on such magnets, and in our tests on four magnetic dioxides of actinides HSE06 missed the measured gap by 0.3 eV on average.", "Coordinates of k are in the reciprocal axes of the conventional cell.", "The remaining notes are on the crystal's structure and ground state.", "A partly filled 5f shell has several states in r²SCAN, and a calculation can end in one that is up to 0.1 eV per atom above the lowest, with another gap and another ranking of the magnetic orders.", "r²SCAN puts the filled 5f levels of plutonium too high and the empty ones too low, so the real gap may be much wider than r²SCAN's, as it was by 1.5 to 2 eV in our tests of three dioxides.", "r²SCAN can choose the wrong magnetic order, or give one to a crystal that really has none."], "caution": "Some of these results are doubtful; see the notes after them.", "structure": {"cell": {"a": 10.528, "b": 6.467, "c": 4.708, "beta": 88.86}, "sites": [["Rb", "4i", 0.3403, 0, 0.298], ["Pu", "2a", 0, 0, 0], ["O", "4i", 0.1304, 0, 0.7576], ["F", "8j", 0.0976, 0.2531, 0.2193]], "relaxed_in": "r²SCAN", "starting_structure": "a calculated one, made by putting other elements into a structure from the Materials Project or the Crystallography Open Database and relaxing it with the learned potential PET-OMat"}, "values": {"refractive_index_at_long_wavelengths": 1.6, "electronic_permittivity": 2.55, "refractive_index_at_589_nm": 1.61, "refractive_index_at_589_nm_by_polarisation": {"at 37° from c": 1.53, "along b": 1.55, "at 39° from a": 1.75}, "birefringence_at_long_wavelengths": 0.21, "birefringence_at_589_nm": 0.219, "abbe_number": 55, "onset_of_direct_absorption_at_1_per_μm_eV": 5.73, "onset_above_band_gap_eV": 1.78, "onset_of_direct_absorption_at_10_per_μm_eV": 6.22, "direct_absorption_at_589_nm_per_μm": 0, "efficiency_of_an_ideal_solar_cell_0.5_μm_thick_by_direct_absorption_percent": 0.0}, "ground_state": {"method": "r²SCAN", "program": "dft", "energy_above_hull_meV_per_atom": 0, "magnetic_order": "ferromagnetic", "kind_of_order_is_decided_in_this_method": false}, "notes_on_the_results": {"notes": ["Every transition is moved up by 2.32 eV, which makes the least direct gap 4.02 eV, as in HSE06. The band gap in HSE06 is 3.95 eV, and without phonons nothing is absorbed between the two.", "The transition across r²SCAN's least direct gap, at the zone-boundary point k = (0.5, 0.5, 0.5), is forbidden or nearly so: its Kane energy 2|p|²/m is under 0.01 eV. No transition at that point up to 3.0 eV higher has a mean Kane energy of 1 eV.", "Direct absorption that is under 1 per μm, but can still matter in a thick piece, begins at the least direct gap of 4.02 eV.", "Some polarisation reaches 1 per μm at 4.02 eV, and each has done so by 5.73 eV. But they don't all reach it at once until 6.07 eV.", "Up to 11 eV, the mean ε₂, smoothed by 0.1 eV, has 5 peaks, of which the lowest in energy and the most prominent are 0.78 at 6.3 eV, 2.1 at 6.9 eV, 2.3 at 7.9 eV and 2.0 at 8.8 eV.", "The shift exceeds the gap that it corrects, so the strength of the absorption near the edge is uncertain. Where that absorption is strong, the index is uncertain too, even at long wavelengths. In a magnet one shift for all transitions is crude, and those within an ion's own shell, which colour many such crystals, are missing. With Pu, spin–orbit coupling could lower the edge by anything from almost nothing to about 1.2 eV, and no value from this spectrum is corrected for that. If p, d or f levels of Pu form a band edge, spin–orbit coupling mixes them, which can brighten a weak or forbidden transition, though not one that parity forbids, and can shrink the spread between polarisations. r²SCAN misplaces the f levels of Pu, so the transitions from or to them are unreliable.", "The remaining notes are on the crystal's structure and ground state.", "The ground state's moments on plutonium are the spins alone, without the orbital moments that spin–orbit coupling brings. The real moments on plutonium, and their order, may be quite different, or they may vanish.", "The magnetic order is undecided, since the lowest states are too close to rank with confidence."]}, "run_times": {"this_property": ["HSE06 single point with band energies, 2 runs (9 atoms, 50 k-points, bands at 5 k-points, spin-polarised): 2.5 to 2.9 min each on 16 vCPUs (Intel Xeon).", "PBEsol+U single point, 3 runs (9 atoms, 18 k-points, spin-polarised): 12 to 31 s each on 4 vCPUs (Intel Xeon), summing to 58 s.", "PBEsol+U search for the lowest filling of the orbitals (9 atoms, 18 k-points, spin-polarised, light settings): 71 s on 4 vCPUs (Intel Xeon).", "r²SCAN single point with independent-particle optics, 2 runs (9 atoms, 240 k-points, spin-polarised): 37 s (1 k-point for the optics, 27 empty bands) and 3.5 min (45 empty bands, k·p interpolation between the k-points) on 16 vCPUs (Intel Xeon).", "Together these used 2.7 vCPU-hours."]}}